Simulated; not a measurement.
{"formula": "Na2ZnV2O7", "space_group": "P-42_1m", "property": "point defect", "of": {"defect": "Zn vacancy"}, "method": {"name": "r²SCAN supercell at one k-point, searched from several starting structures in PBEsol, corrected for its size, and set against HSE06's band edges", "program": "VASP 6.6.1, with our DFT code for the band edges and the permittivity, and pydefect 0.10.1 for the correction"}, "notes": ["Charges from +2 to −2 were calculated, in a supercell of 48 atoms whose images lie 9.7 Å apart. There, at one mean-value k-point, away from Γ, VASP relaxed nine defect structures with PBEsol, and then, with r²SCAN, the best at each charge that the defect held. A relaxation stops, often at its first step in the second functional, once it is predicted to gain under 4 meV more in the first or 8 meV in the second, and that gain is counted. One that runs out of steps may have up to 50 meV left. The size correction (after Kumagai and Oba) uses a static permittivity taken as 8.0 to 18.5 by axis. In our DFT code's perturbation theory with r²SCAN a polar vibration is too near zero in frequency to fix the permittivity, and that vibration is taken as real and very soft.", "The remaining notes are on the crystal's structure and ground state.", "In a chromate or an alkali metal's vanadate, the gap in r²SCAN can be too wide, as four were by 15 to 23% in our tests."], "caution": "Some of these results are doubtful; see the notes after them.", "values": {"stable_charges": null, "transition_levels": null, "formation_energy_with_fermi_level_at_valence_band_top_eV": null, "formation_energy_with_fermi_level_in_mid_gap_eV": null}, "structure": {"cell": {"a": 8.248, "c": 5.062}, "sites": [["Na", "4e", 0.1639, 0.6639, 0.4915], ["Zn", "2a", 0, 0, 0], ["V", "4e", 0.3548, 0.8548, 0.0776], ["O", "2c", 0, 0.5, 0.7975], ["O", "4e", 0.3526, 0.8526, 0.7527], ["O", "8f", 0.0954, 0.171, 0.7924]], "relaxed_in": "r²SCAN", "starting_structure": "a calculated one from the Materials Project"}, "ground_state": {"method": "r²SCAN", "program": "our DFT code", "energy_above_hull_meV_per_atom": 12, "magnetic_order": "none"}, "notes_on_the_results": {"notes": ["The band edges are HSE06's, by our DFT code, 4.9 eV apart. Aligned by the mean electrostatic potential, HSE06's valence-band top lies 0.79 eV below r²SCAN's, and its conduction-band bottom 0.57 eV above r²SCAN's, whose gap is 3.54 eV with the supercell's settings. Unless it is said below, a deep level stays put while those edges move, so its depth changes by that edge's shift.", "The defect's levels aren't settled, since at a charge of 0 the whole cell rearranged. Started from the same rearrangement, the perfect supercell gains nothing that matters in PBEsol, so the rearrangement is the defect's own, and reaches too far for this cell.", "The study goes on without counting those runs of the defect, so none of the numbers below is settled. That leaves no calculated state at a charge of 0, though one there may be stable. It may lie far lower, so any formation energy below may be far too high, and any charge beyond those that were calculated is a guess. Started from the distortion around one of the defect's states, the perfect supercell falls by 0.12 eV in PBEsol, and each state's energy may hold a gain of that kind. As the Fermi level rises through the gap, the defect's charge goes from 0 to −1, then −2. (0/−1) isn't settled: at a charge of 0, a state that holds its hole may be missing. (−1/−2) lies 1.67 eV above the valence-band top and 3.23 eV below the conduction-band bottom: its hole traps itself on and around one O (one with 2 Na and 1 V neighbours). That comes from the closed shell's own orbital, counted from the band edge, which avoids the self-interaction that spreads such a carrier. This level moves with that edge, so HSE06's shift is no part of its depth. It isn't known whether the defect can turn positive.", "At a charge of −2, its 4 nearest O (at first 1.93 Å away) move by under 0.05 Å on average. At a charge of −1 the defect has the trapped hole. 54% of its orbital is on one O, with 33% on another O nearby. The first O's bond to V, of 1.65 Å, lengthens by 0.06 Å, and its 2 bonds to Na, of 2.31 to 2.35 Å, lengthen by between 0.13 and 0.34 Å.", "Formation energy, not settled: 2.59 eV with the Fermi level in mid-gap (5.65 eV or less at the valence-band top and −2.31 eV at the conduction-band bottom), under the conditions of growth that favour the defect most, with a chemical potential, counted from the element at 0 K, of −2.17 eV for Zn, in equilibrium with O₂ gas at 1000 K and 1 bar and solid ZnO from the Materials Project. Under the conditions that favour it least, it costs 1.21 eV more. Where the energy is below zero, the defect would form until it had moved the Fermi level. These energies put the crystal 12 meV per atom above its competing phases of other formulas, which is within the functional's error, so it is taken as level with them, which narrows the chemical potentials' range or fixes them.", "At a charge of −1 the defect can capture an electron from the conduction-band bottom, which frees 3.23 eV. Its luminescence isn't settled, since its levels aren't, so these numbers are only for information. The atoms then move, by 3.7 amu^½ Å in mass-weighted distance, and give 0.96 eV to phonons, so the emission peaks at 2.28 eV. Of that relaxation, 0.45 eV is the correction for the cell's size, mostly for the ions' polarisation beyond it. The motion and its forces are only those within the cell. By the forces that set off that motion, the phonons' mean energy is 74 meV, and so the Huang–Rhys factor is 13. That makes the band 0.63 eV wide at half its height in the cold, and 0.66 eV at 300 K. The two states' parabolas cross 1.4 eV up, which is the classical barrier to capture without light. Any error in HSE06's gap passes into these energies.", "At a charge of +2 and 0 at least one starting structure didn't settle, or rearranged the whole cell, and is left out. At a charge of 0 or above, the vacancy's holes can bond the anions around it in many ways. So further starting structures brought those anions together, or moved one towards the empty site. The most promising new structures, if any, were also relaxed in r²SCAN, and count where it finds them clearly lower. A still lower one isn't ruled out.", "These further numbers aren't settled. A state at a charge of 0 isn't counted, since the whole cell rearranged. If it is counted, then by r²SCAN's own states, at 0, −1 and −2, without the trapped one, (0/−2) lies 2.00 eV above the valence-band top, and the metastable (0/−1) lies 1.44 eV below the conduction-band bottom. A carrier in a wide orbital is counted from its band edge there, and moves with it from r²SCAN to HSE06. The energy of so spread a hole depends on the cell. At its one k-point, the perfect crystal's highest filled level lies 0.11 eV below the valence-band top."], "on_the_method": {"known_error": "This sort of defect wasn't checked systematically, but donors' levels deeper than 0.1 eV were 0.4 eV from measured ones on average, and anion vacancies' 0.6 eV; formation energies were 0.5 eV off for Schottky and Frenkel pairs, nearly all in halides, and a like calculation of neutral oxygen vacancies was 0.8 eV off."}}, "run_times": {"this_property": ["Our DFT code, r²SCAN single point (24 atoms, 24 k-points): 11 s on 4 vCPUs (AMD EPYC).", "Our DFT code, HSE06 single point with band energies (24 atoms, 16 k-points, bands at 1 k-point): 60 s on 16 vCPUs (AMD EPYC).", "Our DFT code, r²SCAN single point with band energies (24 atoms, 54 k-points, bands at 4 k-points): 16 s on 4 vCPUs (AMD EPYC).", "Our DFT code, r²SCAN DFPT Γ-point phonons, permittivity and Born charges with their ground state (24 atoms, 24 k-points, further k-points of its own for the field's response): 53 s on 16 vCPUs (AMD EPYC).", "pydefect, finite-size charge corrections, 12 runs: 2 to 4 s each on 4 vCPUs (AMD EPYC), summing to 29 s.", "Its runs, timed or not, include those on the perfect crystal, and any on an element, but not those behind its hull of competing phases."]}}